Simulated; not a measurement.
{"property": "hyperfine couplings of a paramagnetic defect, as ESR and ENDOR would see them", "host": "α-Al₂O₃", "formula": "Al2O3", "defect": "Mg on a site of Al next to Y on a site of Al", "symbol": "Mg_Al–Y_Al", "charge": 0, "spin_S": "1/2", "method": "Every coupling is calculated by DFT, and not measured, in the plane-wave PAW program VASP 6.6.1 (a patched build), with the tensors as in Szász, Hornos, Marsman and Gali (Phys. Rev. B 88, 075202). Each is under its method's name: the screened hybrid HSE06; DD-PBE0, an unscreened hybrid with a share of 1/ε∞ = 0.322 of exact exchange (with ε∞ from r²SCAN in our DFT code); the meta-GGA r²SCAN; or the GGA PBEsol. With less exact exchange a trapped carrier tends to spread further. The cell has 190 sites, on r²SCAN's lattice from our DFT code, with the Γ point alone, a cutoff of 405 eV and the PAW files Al_GW, Mg_pv, O and Y_sv. The starting structure and the spin came from an earlier search over sites, shapes and spins, in r²SCAN and HSE06 in our DFT code. HSE06 relaxed it at that spin, aiming at forces under 0.05 eV/Å. Each method was then made self-consistent at that one structure and spin, from HSE06's orbitals. The contact term includes VASP's perturbative term for the core's polarisation at O, which VASP finds with a GGA's potential in every method. It leaves out the frozen core's polarisation at Al, Mg and Y. The calculation is scalar-relativistic, with no spin–orbit coupling, and so has no g shift and no orbital term. It has no vibrations either. Nuclear spins, moments and abundances are from EasySpin's table, after Stone (IAEA INDC(NDS)-0658 and 0650).", "lab_check": "For nuclei other than transition-metal guests' own, the method passed its check against 73 measured couplings of 45 centres: HSE06's median error in a coupling's size was 7%, with 65 within 30%. DD-PBE0's was 7%, r²SCAN's 10% and PBEsol's 19%. HSE06's median error in 16 measured quadrupole couplings' sizes was 8%, and 58 of 71 centres had the point group of their source's model. Signs weren't checked, and many of the measured values were read from abstracts or from others' tables. Another 8 measured centres have no finished calculation.", "known_error": "In tests in HSE06 on a few centres, the largest coupling of the atom with the most spin changed by up to 7% in a cell twice as large (5 centres, in SiC, AlN, Si₃N₄ and HfO₂), by up to 3% with a higher cutoff and finer grids (9 centres), and by under 1% when relaxed further (10). In the first two of those tests, weaker couplings changed by up to 11% and 6%. All of those were at the Γ point. For five more centres in smaller cells of InGaZnO₄, In₂O₃ and ZnO, three of them at a mean-value point, the higher cutoff and finer grids changed none by over 4%. In narrower gaps the spin reaches further, and the errors are larger: for Se⁺ in Si, in PBEsol, 512 sites on a mesh changed the nearest Si's coupling by about 20%, and a weaker one by over a factor of two. Each PAW file was tested on a few small radicals or free ions, against all-electron X2C in PySCF in the same functional, with the coupling's operator by our own code. Each isotope below has VASP's error in a for the worst test with s-like spin, and for the worst with pure p or d spin, whose a comes from polarisation alone, where there was such a test. Those errors are percentages of the all-electron HSE06 value, and a positive one lies on the side away from zero. With p or d spin, much of r²SCAN's and PBEsol's difference from HSE06 in a is this error in the core's treatment, so b and the atoms' spins compare the functionals more fairly. The field gradients weren't tested in that way. Quadrupole couplings of B, Zn, Ga, Ge and In may be somewhat off. Searching 61 defects again, with three times the random moves, found a lower state at 7 of their 183 stable charges (4%).", "definitions": "Couplings are for H = S·A·I, with the state's whole spin S, and include the sign of the isotope's magnetic moment. The isotropic part a is the contact term. The axial part b is half of the dipolar principal value of largest size, so an axial tensor has a + 2b along its axis and a − b across it. At g = 2, 28.0 MHz splits a line by 1 mT. Vzz is the electric field gradient's principal value of largest size, and η is |Vxx − Vyy|/|Vzz|. In the methods other than HSE06, b and Vzz are from the principal values whose axes lie nearest to HSE06's. An atom's spin is the net spin, in electrons, of all the space that is nearer to it than to any other atom, so a vacancy's is shared among its neighbours. The parts by angular momentum are those within its PAW sphere, which misses much of a diffuse orbital and can take in some of a neighbour's. Places are in Å from the defect's middle. They and the axes are in the Cartesian frame of the primitive cell below. A small v is a vacancy.", "notes": ["The quadrupole coupling of Al may be somewhat too small, through its PAW file."], "structure_in_HSE06": {"in_words": "One Mg lies on a 6-fold site of Al, with 6 O at 1.90 to 2.30 Å. One Y lies 0.36 Å from a 6-fold site of Al, with 8 O at 2.07 to 3.05 Å. Those two atoms are 3.34 Å apart.", "atoms_as_element_x_y_z_spin": ["Mg 1.17 -0.64 1.01 0.00", "Y -1.17 0.64 -1.01 0.01", "O 2.94 -0.80 1.70 0.00", "O 0.33 0.97 1.63 0.00", "O 0.16 -2.15 1.74 0.00", "O -0.04 -1.07 -0.52 0.29", "O -0.37 2.47 -0.47 0.00", "O -3.17 0.62 -0.48 0.00", "O 1.86 0.64 -0.57 0.00", "O 0.29 0.66 -2.75 0.00", "O -2.02 -0.59 -2.73 0.00", "O 1.96 -2.02 -0.66 0.60", "O -1.95 2.03 -2.70 0.01"]}, "spin_on_all_atoms_by_element": {"HSE06": {"Al": -0.01, "Mg": 0.0, "O": 1.01, "Y": 0.01}, "DD-PBE0": {"Al": -0.02, "Mg": 0.0, "O": 1.01, "Y": 0.01}, "r²SCAN": {"Al": -0.02, "Mg": 0.0, "O": 1.0, "Y": 0.01}, "PBEsol": {"Al": -0.01, "Mg": 0.0, "O": 0.99, "Y": 0.01}}, "isotopes": {"⁸⁹Y": {"I": "1/2", "γ/2π_MHz/T": -2.095, "natural_abundance_percent": 100.0, "tests_on_radicals": {"with pure d spin": "none", "with s-like spin": {"all_electron_a_in_HSE06_MHz": -782, "VASP's_error_percent": {"HSE06": 3, "r²SCAN": 4, "PBEsol": 3}}, "VASP's_error_in_b_in_HSE06_percent": 8}}, "²⁵Mg": {"I": "5/2", "γ/2π_MHz/T": -2.608, "Q_barn": 0.199, "natural_abundance_percent": 10.0, "tests_on_radicals": {"with s-like spin": {"all_electron_a_in_HSE06_MHz": -177, "VASP's_error_percent": {"HSE06": 0, "r²SCAN": -6, "PBEsol": 0}}, "VASP's_error_in_b_in_HSE06_percent": 1}}, "¹⁷O": {"I": "5/2", "γ/2π_MHz/T": -5.774, "Q_barn": -0.0256, "natural_abundance_percent": 0.038, "tests_on_radicals": {"with s-like spin": {"all_electron_a_in_HSE06_MHz": -275, "VASP's_error_percent": {"HSE06": 3, "r²SCAN": 15, "PBEsol": 6}}, "with pure p spin": {"all_electron_a_in_HSE06_MHz": -58.8, "VASP's_error_percent": {"HSE06": 5, "r²SCAN": 69, "PBEsol": 19}}, "VASP's_error_in_b_in_HSE06_percent": 2}}, "²⁷Al": {"I": "5/2", "γ/2π_MHz/T": 11.103, "Q_barn": 0.1466, "natural_abundance_percent": 100.0, "tests_on_radicals": {"with s-like spin": {"all_electron_a_in_HSE06_MHz": 640, "VASP's_error_percent": {"HSE06": -1, "r²SCAN": -5, "PBEsol": 0}}, "with pure p spin": {"all_electron_a_in_HSE06_MHz": -118, "VASP's_error_percent": {"HSE06": 4, "r²SCAN": 11, "PBEsol": -4}}, "VASP's_error_in_b_in_HSE06_percent": 0}}}, "about_the_shells": "No symmetry was imposed on the runs. The approximate point group has those of the crystal's operations that keep the nearby atoms within 0.07 Å (0.2 Å in a flexible network, if its bonds match), and the main spins and their couplings within 15%, in HSE06 or on a mesh if one was run. Spins and tensors are averaged over it, since the supercell and its k-point often have less symmetry than the defect. Where they split like nuclei by more than that, the group found is too low. A shell is the nuclei of one element that lie about as far from the defect's middle and whose principal values match within about 5% of the largest, by symmetry or by chance. Its values are their mean, and its place, neighbours and axis are those of one of them. Only the defect's own atoms, those with the most spin and the most strongly coupled are given, and none that lies nearly as close to the defect's image in the next cell. The values are for one frozen structure, whose spin can be gathered on fewer atoms than ESR finds. A real centre that hops or tunnels between like distortions shows their average, and one on another of the host's sites may differ.", "approximate_point_group": "C1", "shells": [{"nucleus": "⁸⁹Y", "count": 1, "role": "the defect's own", "place_Å": "-1.17 0.64 -1.01", "from_the_nearest_atom_with_the_most_spin_Å": 4.12, "neighbours": "8 O at 2.07 to 3.05 Å", "spin_on_each_atom": {"HSE06": 0.012, "DD-PBE0": 0.011, "r²SCAN": 0.013, "PBEsol": 0.014}, "spin_in_its_sphere_in_HSE06": {"s": 0.002, "p": 0.02, "d": 0.013, "f": 0.004}, "isotropic_a_MHz": {"HSE06": -14.2, "DD-PBE0": -14.2, "r²SCAN": -13.1, "PBEsol": -8.29}, "axial_b_MHz": {"HSE06": -4.55, "DD-PBE0": -4.07, "r²SCAN": -5.4, "PBEsol": -5.96}, "principal_values_in_HSE06_MHz": [-23.3, -9.66, -9.58], "axis_of_b_in_HSE06": "-0.39 0.89 -0.25"}, {"nucleus": "²⁵Mg", "count": 1, "role": "the defect's own", "place_Å": "1.17 -0.64 1.01", "from_the_nearest_atom_with_the_most_spin_Å": 2.3, "neighbours": "6 O at 1.90 to 2.30 Å", "spin_on_each_atom": {"HSE06": -0.002, "DD-PBE0": -0.003, "r²SCAN": -0.001, "PBEsol": 0.0}, "spin_in_its_sphere_in_HSE06": {"s": -0.001, "p": -0.001}, "isotropic_a_MHz": {"HSE06": 3.03, "DD-PBE0": 3.33, "r²SCAN": 2.2, "PBEsol": 1.69}, "axial_b_MHz": {"HSE06": -0.15, "DD-PBE0": -0.15, "r²SCAN": -0.15, "PBEsol": -0.18}, "principal_values_in_HSE06_MHz": [3.33, 3.04, 2.74], "quadrupole_coupling_eQVzz/h_MHz": {"HSE06": 8.77, "DD-PBE0": 8.82, "r²SCAN": 8.7, "PBEsol": 8.0}, "η_in_HSE06": 0.77}, {"nucleus": "¹⁷O", "count": 1, "role": "the one with the most spin in HSE06", "place_Å": "1.96 -2.02 -0.66", "neighbours": "3 Al at 1.87 to 1.97 Å and 1 Mg at 2.30 Å", "spin_on_each_atom": {"HSE06": 0.605, "DD-PBE0": 0.643, "r²SCAN": 0.53, "PBEsol": 0.457}, "spin_in_its_sphere_in_HSE06": {"s": 0.011, "p": 0.512}, "isotropic_a_MHz": {"HSE06": -51.6, "DD-PBE0": -57.8, "r²SCAN": -77.4, "PBEsol": -27.9}, "core's_part_of_a_in_HSE06_MHz": 82.6, "axial_b_MHz": {"HSE06": -98.0, "DD-PBE0": -104, "r²SCAN": -86.6, "PBEsol": -72.8}, "principal_values_in_HSE06_MHz": [-248, 46.6, 46.3], "axis_of_b_in_HSE06": "0.80 -0.37 -0.47", "quadrupole_coupling_eQVzz/h_MHz": {"HSE06": -9.96, "DD-PBE0": -10.8, "r²SCAN": -8.3, "PBEsol": -6.56}, "η_in_HSE06": 0.26}, {"nucleus": "¹⁷O", "count": 1, "place_Å": "-0.04 -1.07 -0.52", "from_the_nearest_atom_with_the_most_spin_Å": 2.22, "neighbours": "2 Al at 1.85 to 1.92 Å, 1 Mg at 2.00 Å and 1 Y at 2.11 Å", "spin_on_each_atom": {"HSE06": 0.288, "DD-PBE0": 0.275, "r²SCAN": 0.287, "PBEsol": 0.273}, "spin_in_its_sphere_in_HSE06": {"s": 0.009, "p": 0.25}, "isotropic_a_MHz": {"HSE06": -60.9, "DD-PBE0": -65.4, "r²SCAN": -67.7, "PBEsol": -41.3}, "core's_part_of_a_in_HSE06_MHz": 40.2, "axial_b_MHz": {"HSE06": -48.5, "DD-PBE0": -46.8, "r²SCAN": -48.1, "PBEsol": -44.0}, "principal_values_in_HSE06_MHz": [-158, -12.6, -12.3], "axis_of_b_in_HSE06": "0.82 -0.57 0.06", "quadrupole_coupling_eQVzz/h_MHz": {"HSE06": -4.79, "DD-PBE0": -4.64, "r²SCAN": -4.52, "PBEsol": -4.02}, "η_in_HSE06": 0.88}, {"nucleus": "¹⁷O", "count": 1, "place_Å": "2.60 -3.42 -2.69", "from_the_nearest_atom_with_the_most_spin_Å": 2.55, "neighbours": "4 Al at 1.86 to 1.99 Å", "spin_on_each_atom": {"HSE06": 0.046, "DD-PBE0": 0.04, "r²SCAN": 0.061, "PBEsol": 0.07}, "spin_in_its_sphere_in_HSE06": {"s": 0.001, "p": 0.041}, "isotropic_a_MHz": {"HSE06": -6.5, "DD-PBE0": -7.07, "r²SCAN": -9.2, "PBEsol": -4.35}, "core's_part_of_a_in_HSE06_MHz": 6.82, "axial_b_MHz": {"HSE06": -8.44, "DD-PBE0": -7.57, "r²SCAN": -10.8, "PBEsol": -11.5}, "principal_values_in_HSE06_MHz": [-23.4, 1.97, 1.92], "axis_of_b_in_HSE06": "-0.21 0.61 0.76", "quadrupole_coupling_eQVzz/h_MHz": {"HSE06": 1.9, "DD-PBE0": 1.98, "r²SCAN": 1.59, "PBEsol": 1.5}, "η_in_HSE06": 0.65}, {"nucleus": "²⁷Al", "count": 1, "place_Å": "1.10 -3.49 -1.41", "from_the_nearest_atom_with_the_most_spin_Å": 1.87, "neighbours": "6 O at 1.85 to 1.98 Å", "spin_on_each_atom": {"HSE06": -0.006, "DD-PBE0": -0.006, "r²SCAN": -0.005, "PBEsol": -0.004}, "spin_in_its_sphere_in_HSE06": {"s": -0.002, "p": -0.004, "d": -0.001}, "isotropic_a_MHz": {"HSE06": -15.9, "DD-PBE0": -16.8, "r²SCAN": -14.8, "PBEsol": -12.5}, "axial_b_MHz": {"HSE06": 0.84, "DD-PBE0": 0.87, "r²SCAN": 0.67, "PBEsol": 0.61}, "principal_values_in_HSE06_MHz": [-17.1, -16.4, -14.2], "axis_of_b_in_HSE06": "0.32 0.86 0.40", "quadrupole_coupling_eQVzz/h_MHz": {"HSE06": -1.86, "DD-PBE0": -1.78, "r²SCAN": -2.04, "PBEsol": -2.37}, "η_in_HSE06": 0.6}, {"nucleus": "²⁷Al", "count": 1, "place_Å": "1.22 -0.69 -1.91", "from_the_nearest_atom_with_the_most_spin_Å": 1.97, "neighbours": "6 O at 1.80 to 1.99 Å", "spin_on_each_atom": {"HSE06": -0.008, "DD-PBE0": -0.008, "r²SCAN": -0.007, "PBEsol": -0.005}, "spin_in_its_sphere_in_HSE06": {"s": -0.002, "p": -0.003, "d": -0.002}, "isotropic_a_MHz": {"HSE06": -15.7, "DD-PBE0": -16.6, "r²SCAN": -13.7, "PBEsol": -12.5}, "axial_b_MHz": {"HSE06": -0.53, "DD-PBE0": -0.51, "r²SCAN": -0.5, "PBEsol": -0.55}, "principal_values_in_HSE06_MHz": [-16.8, -15.6, -14.7], "quadrupole_coupling_eQVzz/h_MHz": {"HSE06": 3.84, "DD-PBE0": 3.88, "r²SCAN": 3.73, "PBEsol": 3.85}, "η_in_HSE06": 0.96}, {"nucleus": "²⁷Al", "count": 1, "place_Å": "3.59 -2.03 0.41", "from_the_nearest_atom_with_the_most_spin_Å": 1.96, "neighbours": "6 O at 1.85 to 1.96 Å", "spin_on_each_atom": {"HSE06": 0.001, "DD-PBE0": 0.001, "r²SCAN": 0.0, "PBEsol": 0.001}, "spin_in_its_sphere_in_HSE06": {"s": -0.001, "d": 0.001}, "isotropic_a_MHz": {"HSE06": -12.6, "DD-PBE0": -12.8, "r²SCAN": -12.1, "PBEsol": -8.81}, "axial_b_MHz": {"HSE06": 1.98, "DD-PBE0": 2.07, "r²SCAN": 1.62, "PBEsol": 1.49}, "principal_values_in_HSE06_MHz": [-14.7, -14.5, -8.63], "axis_of_b_in_HSE06": "0.85 -0.02 0.52", "quadrupole_coupling_eQVzz/h_MHz": {"HSE06": 5.11, "DD-PBE0": 5.36, "r²SCAN": 4.43, "PBEsol": 4.04}, "η_in_HSE06": 0.57}], "agreement_between_methods": {"about": "Each is against HSE06. The overlap is 1 − Σ|s − s′|/Σ(|s| + |s′|) over all atoms, and is 1 where their spins are the same. The counts and the mean are over the shells above that have a principal value of 5 MHz or more in HSE06, and the mean is of the changes' sizes, in the principal value whose axis lies nearest to that of HSE06's largest.", "DD-PBE0": {"overlap_of_the_atoms'_spins": 0.96, "shells_with_the_same_sign_of_a": "7 of 7", "same_strongest_shell": true, "mean_change_in_the_largest_principal_value_percent": 4}, "r²SCAN": {"overlap_of_the_atoms'_spins": 0.93, "shells_with_the_same_sign_of_a": "7 of 7", "same_strongest_shell": true, "mean_change_in_the_largest_principal_value_percent": 9}, "PBEsol": {"overlap_of_the_atoms'_spins": 0.84, "shells_with_the_same_sign_of_a": "7 of 7", "same_strongest_shell": true, "mean_change_in_the_largest_principal_value_percent": 21}}, "host_crystal": {"space_group": "R-3c", "primitive_cell_Å": ["-4.7596 0.0000 0.0000", "2.3798 -4.1219 0.0000", "-2.3798 1.3740 4.3321"], "supercell_matrix": [[-2, -3, -1], [0, 2, -1], [3, 0, -1]], "nearest_image_Å": 12.7}, "run_times": ["a rough start in PBEsol or PBEsol+U, an HSE06 relaxation, and the couplings in HSE06 and then in the three other methods, in VASP (190 atoms): 4,121 s on 16 vCPUs (AMD EPYC)."]}